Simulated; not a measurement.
{"formula": "Cs7Au5H2", "space_group": "Immm", "property": "relaxed structure and formation energy", "method": {"name": "r²SCAN", "program": "our DFT code", "known_error": "On alloys and other crystals with few anions or none in our tests, it missed measured formation enthalpies by 0.05 eV per atom and volumes by 1.5% on average. Its competing phases and elements may have used any of our builds. Put on one zero, their energies agreed within 0.13 meV per atom in nine of ten, but about one magnetic run in fifty ended in another state."}, "notes": ["A learned potential took the relaxation's first steps, and DFT finished it. No distortion of lower symmetry was looked for, except any that an order of spins or orbitals brings, so the crystal may be unstable against one.", "The values with spin–orbit coupling rest on a further run, with no atom moved. All the others leave it out. In our tests on six compounds, our DFT code and VASP differed by 0.01 eV per atom on average in the coupling's effect on the formation energy.", "The hull is built from a list of measured and predicted phases of these elements, in the same method. Most of those were relaxed by a learned potential and then loosely by DFT, which in a few left the potential's cell as it was.", "In our tests the cohesive energies of 22 transition metals missed by 0.4 eV per atom on average, and a compound carries its elements' errors in proportion.", "The states at the Fermi level are averaged over about 0.1 eV.", "A label such as Cs1 counts that element's sites, in the structure's order.", "The formation energy is relative to bcc Cs, fcc Au and H₂ molecules.", "Our list of phases has no other structure of this formula, so none was compared."], "values": {"formation_energy_eV_per_atom": -0.282, "energy_above_hull_meV_per_atom": 54, "cohesive_energy_eV_per_atom": 2.18, "band_gap_eV": 0.0, "states_at_fermi_level_per_eV_per_atom": 0.47, "unenhanced_sommerfeld_coefficient_mJ_per_K2_per_mol_of_atoms": 1.1, "density_g_per_cm3": 6.02, "volume_Å3_per_atom": 37.8, "magnetic_order": "none", "formation_energy_with_spin_orbit_eV_per_atom": -0.255, "band_gap_with_spin_orbit_eV": 0.0, "states_at_fermi_level_with_spin_orbit_per_eV_per_atom": 0.52, "dimensions_of_bonding": 3, "is_polar": false, "nearest_neighbours_Å": {"Au–H": 1.64, "Cs–H": 3.01, "Cs–Au": 3.64}, "neighbours": {"Cs1": "2 H at 3.01 Å (180° apart) and 4 Au at 3.97 Å", "Cs2": "2 H at 3.15 Å (169° apart) and 6 Au (2 at 3.64, 2 at 3.66 and 2 at 3.69 Å)", "Cs3": "1 H at 3.38 Å, 7 Au at 3.70 to 4.17 Å and 3 Cs (2 at 3.97 and 1 at 4.11 Å)", "Au1": "2 H at 1.64 Å (180° apart) and 8 Cs (4 at 3.69 and 4 at 3.93 Å)", "Au2": "8 Cs (2 at 3.66, 2 at 3.70 and 4 at 3.75 Å) [distorted cube]", "Au3": "10 Cs at 3.64 to 4.17 Å", "H": "1 Au at 1.64 Å and 5 Cs (1 at 3.01, 2 at 3.15 and 2 at 3.38 Å) [HAuCs₅ octahedron, uneven bonds, angles 83 to 97°]"}, "shortest_distances_of_other_pairs_Å": {"Cs–Cs": 3.9}, "lowest_mixture_of_other_formulas": [{"formula": "CsAu", "space_group": "Cmcm", "share_of_atoms": 0.714, "formation_energy_eV_per_atom": -0.366, "structure_is_from": "Alexandria"}, {"formula": "CsH", "space_group": "Fm-3m", "share_of_atoms": 0.286, "formation_energy_eV_per_atom": -0.26, "structure_is_from": "the Materials Project"}], "energy_above_that_mixture_meV_per_atom": 54}, "structure": {"cell": {"a": 6.265, "b": 9.31, "c": 18.146}, "sites": [["Cs", "2a", 0, 0, 0], ["Cs", "4h", 0, 0.2093, 0.5], ["Cs", "8l", 0, 0.2792, 0.1846], ["Au", "2d", 0.5, 0, 0.5], ["Au", "4i", 0, 0, 0.3294], ["Au", "4j", 0.5, 0, 0.1344], ["H", "4g", 0, 0.3236, 0]], "relaxed_in": "r²SCAN", "before_relaxation": {"source": "a calculated one, made by putting other elements into a structure from the Materials Project or the Crystallography Open Database and relaxing it with the learned potential PET-OMat", "space_group": "Immm", "cell": {"a": 6.38, "b": 9.681, "c": 18.104}, "sites": [["Cs", "2a", 0, 0, 0], ["Cs", "4h", 0, 0.2081, 0.5], ["Cs", "8l", 0, 0.2838, 0.1838], ["Au", "2d", 0.5, 0, 0.5], ["Au", "4i", 0, 0, 0.3264], ["Au", "4j", 0.5, 0, 0.1325], ["H", "4g", 0, 0.3276, 0]]}}, "notes_on_the_results": {"notes": ["The CsAu in the mixture lies 6 meV per atom below a measured form, which is in space group Pm-3m (COD 1517937).", "No lower state came from starting with parallel spins. The first, coarse run had moments, which died in the relaxation."]}, "run_times": {"relaxation_and_ground_state": ["The learned potential PET-MAD, first guess at the structure, which DFT may not use (14 atoms): 10 s on 4 vCPUs (Intel Xeon).", "Our DFT code, r²SCAN single point, 2 runs (14 atoms): 28 s (64 k-points, light settings) and 32 s (24 k-points, spin-polarised) on 4 vCPUs (Intel Xeon).", "Our DFT code, r²SCAN single point, 2 runs (14 atoms, 64 k-points, spin-polarised, light settings): 5 to 11 s each on 16 vCPUs.", "Our DFT code, r²SCAN relaxation, 2 runs (14 atoms): 9 s (192 k-points, 2 steps) and 62 s (96 k-points, spin-polarised, 7 steps) on 16 vCPUs.", "Our DFT code, r²SCAN single point with band energies (14 atoms, 120 k-points, bands at 77 k-points): 24 s on 16 vCPUs (Intel Xeon).", "Our DFT code, r²SCAN single point with density of states (14 atoms, 48 k-points, 384-point k-mesh for the density of states): 28 s on 16 vCPUs (Intel Xeon).", "Our DFT code, r²SCAN+SOC single point with density of states (14 atoms, 48 k-points, 384-point k-mesh for the density of states): 76 s on 16 vCPUs (Intel Xeon).", "Together these used 62 vCPU-minutes."]}}